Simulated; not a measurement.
{"step": "I2* → 2 I*", "face": "tetragonal MoSi₂(110)", "about": "Part of a network of reactions for the thermal atomic layer deposition of MoSi2 on itself. The slab was cut from the crystal at rev-vdW-DF2's lattice (a = 3.215, c = 7.867 Å), and is 6.8 Å thick, with its lowest 50% of atoms held and Mo and Si outermost. In rev-vdW-DF2 its surface energy is 8% above that of the lowest face that was tried, (112), at chemical potentials midway between those of the film's equilibria with its two neighbouring solids. In rev-vdW-DF2's tests of this slab with Cl, CO and an adatom, a finer k-mesh than the energies' moved an energy of adsorption by up to 0.005 eV (0.2%), a wider cell (where the site was the same) by 0.007 eV (0.3%), and more held layers by 0.04 eV (2.1%), where the percentages are of those energies' mean size. The film is taken to be this form of the crystal, though it may grow in another, or be amorphous.", "method": "Plane-wave PAW DFT in our DFT code. rev-vdW-DF2 made the structures and vibrations, from starts that learned potentials proposed, and r²SCAN+rVV10, optB88-vdW and RPBE are single points on those structures. optB88-vdW is close kin to rev-vdW-DF2, so their agreement shows little, and RPBE has no dispersion, so it binds large fragments too weakly. A star marks what is adsorbed. Each fragment is alone in its cell on a clean face, where a film that grows is crowded and rough. Energies are electronic, with no zero-point energy unless they say so. The slab is Mo28Si56, with its lowest 42 atoms held, in a cell of 1.25 nm² by 25 Å, with a dipole correction. Its k-mesh is 2×2 shifted for structures and 3×3 for energies, which are extrapolated from a Gaussian smearing of 0.2 eV. Each energy had a search for lower electronic states. rev-vdW-DF2's also tested for a magnet, and the other methods have spin only where it found one. Wavenumbers are with the slab held still, so by the reduced mass the stretch of a bond to one of its atoms is too low, by up to about half where that atom is much the lighter. Reactants and products are each at their lowest found, and apart, from runs that aren't among those timed here. Free molecules and solids were relaxed in rev-vdW-DF2 too, in cells and meshes of their own, and each method has one cutoff for them and the slab. Atoms count as bonded within 1.22 times the sum of their covalent radii plus 0.1 Å, and hollows of different stacking aren't told apart.", "search": "The learned potential PET-MAD began 18 scans and 40 guesses with the bonds half made, and refined the lowest. DFT tried 1 of the lowest paths, and a lower one may exist. Moves between sites and conformers are taken to be faster than the step. One calculator jumped between all these structures, which is the likely cause of any warning on its trajectory's energy.", "known_errors": ["Against 15 barriers of small molecules on Ru, Rh, Ir and NiAl, derived from measurements (three are those of functionals that match molecular beams, one of them RPBE), the mean absolute error was 0.41 eV (46% of the mean size) in rev-vdW-DF2, 0.50 (55%) in r²SCAN+rVV10, 0.35 (39%) in optB88-vdW and 0.16 (18%) in RPBE. On average rev-vdW-DF2 put the 7 from the gas 0.56 eV (77%) too low, the 5 splittings on the surface 0.29 eV (31%) too low and the 3 recombinations 0.28 eV (22%) too high. In rev-vdW-DF2, 29 differences between them of over 0.2 eV (0.87 on average) were 58% off, and 86% had the right sign. So rev-vdW-DF2 missed our pass mark (0.2 eV and 25%, with differences under 50% off and 85% right in sign). RPBE met it. Trends between faces are barely tested. No measured case had a halogen, a precursor or a large ligand, or was on Mo or a silicide.", "A random 162 steps were searched again on PET-MAD alone, about three times as hard and from another seed. In rev-vdW-DF2 its top was over 0.1 eV lower (about 14% of a typical barrier) in 24, and that much higher in 11. Only 10 of the lower ones were converged saddles that lead to the products, and those were at most 0.5 eV lower.", "As a test of the program alone, VASP made r²SCAN+rVV10 single points on the same structures for 1099 steps of smaller fragments without spin. Its barriers differed from our DFT code's by a mean 0.004 eV (0.6% of their mean size), and by at most 0.03."], "outcome": "On the lowest proposed path DFT found no saddle, and its start relaxed straight to the products. The top is no stationary point: DFT relaxed it with its reacting coordinates held where PET-MAD's path was highest, and with springs on any other bond within the adsorbate that was about to part. Its distances from the slab were held too, as a first relaxation slid away from that point or was otherwise unsound.", "top_above_the_free_molecule_eV": {"rev-vdW-DF2": -1.57, "r²SCAN+rVV10": -1.65, "optB88-vdW": -1.57, "RPBE": -1.02, "range": "0.63 eV, 43% of their mean size (0.08 eV without RPBE)", "signs": "agree"}, "rates": {"about": "By transition-state theory, at kT/h over the highest in free energy of the top and the two sides, with no tunnelling, diffusion or count of equivalent paths. Where two fragments meet, a constant is per site, and is to be multiplied by both coverages. The adsorbate's atoms vibrate harmonically on a rigid slab, with imaginary modes and those under 50 cm⁻¹ raised to that, which understates the entropy of what is loosely bound.", "°C": [200, 300, 400], "backward": {"rev-vdW-DF2_zero_point_change_to_the_top_eV": -0.01, "rev-vdW-DF2_prefactor_over_the_top_at_300_°C_per_s": "2.1e+12", "log10_rate_constant_per_s": {"rev-vdW-DF2": [-8.7, -5.0, -2.4], "r²SCAN+rVV10": [-9.6, -5.8, -3.1], "optB88-vdW": [-9.1, -5.4, -2.8], "RPBE": [-5.3, -2.2, -0.1], "range": [4.3, 3.6, 3.0], "range_without_RPBE": [0.9, 0.8, 0.7]}}}, "in_rev-vdW-DF2": {"apart": {"I*": "I to 1 Mo"}, "along_the_path": {"top": {"eV_against_the_top_on_the_structures_mesh": 0.0, "parting_I1–I2_Å": 3.05, "bonded": "I to 1 Mo and 2 Si"}, "after": {"eV_against_the_top_on_the_structures_mesh": -2.01, "parting_I1–I2_Å": 4.25, "bonded": "I to 1 Mo (×2)"}}, "at_the_top": {"bonds_to_the_slab_Å": {"I2–Si(s)": [2.83, 2.94], "I2–Mo(s)": [3.04]}, "own_bonds_Å": {"I1–I2": 3.05}, "bader_charge_e": -0.45, "bader_charges_e": {"I1": -0.33, "I2": -0.12}, "work_function_eV": {"clean": 4.45, "with_it": 5.59}, "d_band_centre_of_the_bonded_atoms_when_clean_eV": -0.11, "largest_move_of_a_slab_atom_Å": 0.13, "wavenumbers_cm-1": "9 11 40 53 71 125", "structure_Å": "I1 0.00 0.00 5.22; I2 -0.36 -1.12 2.41; Si(s) 0.77 -1.90 -0.06; Si(s) -1.91 -1.38 -0.08; Mo(s) -0.14 0.59 -0.09"}}, "notes": ["I2* has no energy, as it relaxed to 2 I*.", "No barrier was sought between the gas and its adsorbed state."], "run_times": ["a search for a fragment's poses with the learned potential PET-MAD (86 atoms): 364 s on 16 vCPUs (Intel Xeon).", "a search for a step's saddles with the learned potential PET-MAD (86 atoms): 1,822 s on 16 vCPUs (Intel Xeon).", "rev-vdW-DF2 search for a saddle and its ends in our DFT code, with the learned potential PET-MAD choosing the steps (86 atoms): 548 s on 16 vCPUs (AMD EPYC).", "rev-vdW-DF2 relaxation of a slab in our DFT code (84 atoms): 23 s on 16 vCPUs (AMD EPYC).", "rev-vdW-DF2 single point on a slab in our DFT code, with a search for lower electronic states, 3 runs (84 to 86 atoms): 23 to 313 s each on 16 vCPUs (AMD EPYC).", "r²SCAN+rVV10 single point on a slab in our DFT code, with a search for lower electronic states, 2 runs (84 to 86 atoms): 89 to 107 s each on 16 vCPUs (AMD EPYC).", "optB88-vdW single point on a slab in our DFT code, with a search for lower electronic states, 2 runs (84 to 86 atoms): 34 to 36 s each on 16 vCPUs (AMD EPYC).", "RPBE single point on a slab in our DFT code, with a search for lower electronic states, 2 runs (84 to 86 atoms): 26 to 37 s each on 16 vCPUs (AMD EPYC).", "rev-vdW-DF2 relaxation of a held top in our DFT code, with the learned potential PET-MAD choosing the steps (86 atoms): 111 s on 16 vCPUs (AMD EPYC).", "rev-vdW-DF2 force constants of an adsorbate by finite differences in our DFT code (86 atoms): 259 s on 16 vCPUs (Intel Xeon)."]}